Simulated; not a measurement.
{"formula": "Sc2Si2O7", "space_group": "C2/m", "property": "Seebeck coefficient against doping and temperature", "of": {"carriers": "electrons"}, "method": {"name": "Boltzmann equation at a constant relaxation time, on HSE06's bands with spin–orbit coupling, as our own script fitted them to its levels and r²SCAN's", "program": "The DFT code and BoltzTraP2 26.3.1", "known_error": "In our only tests with gaps over 1 eV in r²SCAN, on three oxides and TiCoSb, whose gaps reach 2.2 eV, it fell short of all 14 measured coefficients, typically by a third."}, "notes": ["BoltzTraP2 interpolated the bands from 221 k-points that symmetry leaves distinct, and misses further points near the edges by about 1 meV.", "Each mass is that of one parabolic band with as many electrons and the same conductivity or Seebeck coefficient.", "The values without an axis are for grains of all orientations side by side. In so low a symmetry the axes are the conductivity's principal ones, which are found anew at each doping and temperature.", "While one sign of carrier conducts, the coefficient depends on how the relaxation time changes with energy, and not on its length. The second set of values has scattering in proportion to the density of states, which in doped crystals missed measurements by more, nearly always falling short, and sometimes had the wrong sign.", "The highest power factor is sought among the dopings of 10¹⁷ to 10²¹ per cm³ that give the coefficient the carriers' own sign, and leave the Fermi level within 0.5 eV of the gap.", "Doping only moves the Fermi level in the static crystal's bands, which is crude at 10²¹ per cm³. Phonon drag and polarons are left out, and whether the crystal can be so doped or so heated isn't calculated.", "The remaining notes are on the crystal's structure and ground state.", "The gap in r²SCAN is typically 20 to 30% too narrow, by our tests."], "values": {"net_doping_per_cm3": [1e+18, 1e+19, 1e+20, 1e+21], "seebeck_coefficient_microvolt_per_K": {"300 K": [-573, -376, -189, -58], "600 K": [-666, -468, -274, -107], "900 K": [-720, -522, -326, -144]}, "seebeck_coefficient_with_scattering_by_density_of_states_microvolt_per_K": {"300 K": [-518, -322, -142, -24], "600 K": [-608, -410, -217, -54], "900 K": [-658, -460, -264, -83]}, "seebeck_coefficient_by_axis_microvolt_per_K": {"best conducting": {"300 K": [-574, -377, -190, -58], "600 K": [-668, -470, -275, -108], "900 K": [-721, -523, -327, -145]}, "second": {"300 K": [-573, -376, -188, -58], "600 K": [-666, -468, -274, -107], "900 K": [-719, -521, -325, -144]}, "third": {"300 K": [-573, -376, -188, -56], "600 K": [-665, -467, -273, -105], "900 K": [-719, -521, -325, -144]}}, "conductivity_over_relaxation_time_1e18_per_ohm_m_s": {"300 K": [0.014, 0.14, 1.4, 12], "600 K": [0.013, 0.13, 1.3, 11], "900 K": [0.011, 0.11, 1.1, 9.5]}, "conductivity_over_relaxation_time_by_axis_1e18_per_ohm_m_s": {"best conducting": {"300 K": [0.017, 0.17, 1.7, 14], "600 K": [0.016, 0.16, 1.5, 13], "900 K": [0.013, 0.13, 1.3, 12]}, "second": {"300 K": [0.015, 0.15, 1.4, 12], "600 K": [0.013, 0.13, 1.3, 11], "900 K": [0.011, 0.11, 1.1, 9.6]}, "third": {"300 K": [0.012, 0.12, 1.1, 9.4], "600 K": [0.01, 0.1, 1.0, 8.6], "900 K": [0.0088, 0.088, 0.87, 7.4]}}, "fermi_level_above_the_conduction_band_bottom_eV": {"300 K": [-0.11, -0.05, 0.02, 0.17], "600 K": [-0.27, -0.15, -0.03, 0.15], "900 K": [-0.47, -0.29, -0.1, 0.12]}, "conductivity_mass_in_electron_masses": {"300 K": [1.9, 2.0, 2.0, 2.4], "600 K": [2.2, 2.2, 2.2, 2.6], "900 K": [2.5, 2.5, 2.6, 3.0]}, "seebeck_mass_in_electron_masses": {"300 K": [1.9, 1.9, 1.9, 1.9], "600 K": [1.9, 1.9, 1.9, 1.9], "900 K": [1.9, 1.9, 1.9, 1.9]}, "highest_power_factor_over_relaxation_time_1e10_W_per_m_K2_s": {"300 K": 5.4, "600 K": 14, "900 K": 20}, "doping_at_that_power_factor_per_cm3": {"300 K": 2e+20, "600 K": 5e+20, "900 K": 7e+20}, "seebeck_coefficient_at_that_power_factor_microvolt_per_K": {"300 K": -138, "600 K": -151, "900 K": -166}, "gap_of_these_bands_eV": 6.39}, "structure": {"cell": {"a": 6.514, "b": 8.499, "c": 4.688, "beta": 102.8}, "sites": [["Sc", "4g", 0, 0.3097, 0], ["Si", "4i", 0.224, 0, 0.408], ["O", "2c", 0, 0, 0.5], ["O", "4i", 0.3939, 0, 0.7205], ["O", "8j", 0.236, 0.1576, 0.2132]], "relaxed_in": "r²SCAN", "starting_structure": "a measured one from the Crystallography Open Database"}, "ground_state": {"method": "r²SCAN", "program": "dft", "energy_above_hull_meV_per_atom": 0, "magnetic_order": "none"}, "notes_on_the_results": {"notes": ["The bands are r²SCAN's, corrected by a fit to HSE06's own levels at 56 k-points. Near the edges the fit misses a point that is left out of it by about 4 meV, on average.", "The bands have a gap of 6.39 eV, against a gap of 4.95 eV in r²SCAN with spin–orbit coupling.", "Within 0.3 eV of their bottom, the conduction bands have minima at the zone-boundary point k = (0, 1, 0) (one valley). Here k is in the reciprocal axes of the conventional cell. Valleys with a barrier of under 15 meV between them count as one."]}, "run_times": {"this_property": ["r²SCAN+SOC single point with band energies, 4 runs (11 atoms, 80 k-points): from 8 s (bands at 17 k-points) to 42 s (bands at 148 k-points) on 16 vCPUs, summing to 91 s.", "Gaussian-process model of a hybrid's correction to the bands, 3 runs: 2 s each on 4 vCPUs (AMD EPYC), summing to 6 s.", "HSE06+SOC single point with band energies, 2 runs (11 atoms, 48 k-points, light settings): 3.3 min (bands at 17 k-points) and 15 min (bands at 22 k-points) on 16 vCPUs.", "BoltzTraP2, band interpolation and Boltzmann transport (11 atoms, 13 bands, 221 irreducible k-points): 8 s on 4 vCPUs (AMD EPYC).", "BoltzTraP2, band interpolation and search for valleys (11 atoms, 13 bands, 221 irreducible k-points): 2 s on 4 vCPUs (AMD EPYC).", "Together these used 5.2 vCPU-hours."]}}